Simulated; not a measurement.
{"formula": "Cu3Au2Be2", "space_group": "C2/m", "property": "Mössbauer parameters", "of": {"nucleus": "197Au"}, "method": {"name": "r²SCAN", "program": "dft", "known_error": "Those of linear gold(I) were 11 to 38% too small, and those of square-planar gold(III) up to 1.9 mm/s off, most of all where the measured one is near zero."}, "notes": ["Spin–orbit coupling is left out, which can move the gradients at and beside Au. In our tests it moved some heavy elements' by next to nothing, and Bi's in Bi₂Se₃ by over half.", "The line was fitted to shifts from −1.47 to +2.45 mm/s, so one outside that range may be further off."], "values": {"sites": {"Au": {"isomer_shift_mm_per_s": null, "quadrupole_splitting_mm_per_s": -2.03, "Vzz_1e21_V_per_m2": -18.6, "asymmetry": 0.44, "Vzz_axis": "towards a neighbouring Cu"}}}, "structure": {"cell": {"a": 8.151, "b": 3.586, "c": 6.158, "beta": 108.68}, "sites": [["Cu", "2a", 0, 0, 0], ["Cu", "4i", 0.1315, 0, 0.4355], ["Au", "4i", 0.3713, 0, 0.2276], ["Be", "4i", 0.3357, 0, 0.8066]], "relaxed_in": "r²SCAN", "starting_structure": "a calculated one from the Alexandria database"}, "ground_state": {"method": "r²SCAN", "program": "dft", "energy_above_hull_meV_per_atom": 6, "magnetic_order": "none"}, "notes_on_the_results": {"notes": ["The parameters are for atoms at rest. Velocities are for the γ ray of 77.3 keV. The splitting has the sign of eQVzz, for the ground level's tabulated quadrupole moment Q of +547 mb (Stone, IAEA, INDC(NDS)-0833, 2021).", "At Au the isomer shift comes out as +2.86 mm/s.", "By Löwdin's projections in the DFT code, Au's d orbitals hold 9.58 electrons, and dxy + dx²−y² − (dxz + dyz)/2 − dz² is +0.05, with z along the axis of Vzz. These counts move charge from anions to cations, so they compare only between sites with like neighbours, and to about 0.03 electron. A positive imbalance makes Vzz more positive, but uneven p orbitals, which aren't counted, often outweigh it.", "The isomer shift is against a source in Pt, from the density at the nucleus by a straight line that is fitted to the measured shifts of 12 sites. It misses those by nearly a fifth of their range, so the shift isn't given as a value."]}, "run_times": {"this_property": ["r²SCAN single point with electric field gradients (7 atoms, 4,608 k-points): 23 s on 16 vCPUs (Intel Xeon).", "r²SCAN single point with electric field gradients on a coarser k-mesh as a check (7 atoms, 2,304 k-points): 2.6 min on 4 vCPUs (Intel Xeon).", "r²SCAN single point (7 atoms, 1,152 k-points): 23 s on 16 vCPUs (Intel Xeon).", "Together these used 23 vCPU-minutes."]}}